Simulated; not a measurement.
{"formula": "Mg5Rh6P", "space_group": "Immm", "property": "relaxed structure and formation energy", "method": {"name": "r²SCAN", "program": "dft", "known_error": "On alloys and other crystals with few anions or none in our tests, it missed measured formation enthalpies by 0.05 eV per atom and volumes by 1.5% on average. Its competing phases and elements may have used any of our builds. Put on one zero, their energies agreed within 0.13 meV per atom in nine of ten, but about one magnetic run in fifty ended in another state."}, "notes": ["A learned potential took the relaxation's first steps, and DFT finished it. No distortion of lower symmetry was looked for, except any that an order of spins or orbitals brings, so the crystal may be unstable against one.", "The hull is built from a list of measured and predicted phases of these elements, in the same method. Most of those were relaxed by a learned potential and then loosely by DFT, which in a few left the potential's cell as it was.", "In our tests the cohesive energies of 22 transition metals missed by 0.4 eV per atom on average, and a compound carries its elements' errors in proportion.", "The states at the Fermi level are averaged over about 0.1 eV.", "A label such as Mg1 counts that element's sites, in the structure's order.", "The formation energy is relative to hcp Mg, fcc Rh and black P (measured enthalpies usually start from red P or else from white P, which lies higher).", "Our list of phases has no other structure of this formula, so none was compared."], "structure": {"cell": {"a": 4.312, "b": 6.147, "c": 12.834}, "sites": [["Mg", "2a", 0, 0, 0], ["Mg", "4i", 0, 0, 0.3203], ["Mg", "4j", 0.5, 0, 0.1637], ["Rh", "4h", 0, 0.2232, 0.5], ["Rh", "8l", 0, 0.2659, 0.1552], ["P", "2d", 0.5, 0, 0.5]], "relaxed_in": "r²SCAN", "before_relaxation": {"source": "a calculated one from the Alexandria database", "space_group": "Immm", "cell": {"a": 4.356, "b": 6.203, "c": 12.925}, "sites": [["Mg", "2a", 0, 0, 0], ["Mg", "4i", 0, 0, 0.3203], ["Mg", "4j", 0.5, 0, 0.1637], ["Rh", "4h", 0, 0.2237, 0.5], ["Rh", "8l", 0, 0.2658, 0.1553], ["P", "2d", 0.5, 0, 0.5]]}}, "values": {"formation_energy_eV_per_atom": -0.612, "energy_above_hull_meV_per_atom": 0, "cohesive_energy_eV_per_atom": 4.33, "band_gap_eV": 0.0, "states_at_fermi_level_per_eV_per_atom": 0.3, "unenhanced_sommerfeld_coefficient_mJ_per_K2_per_mol_of_atoms": 0.7, "density_g_per_cm3": 7.52, "volume_Å3_per_atom": 14.17, "magnetic_order": "none", "dimensions_of_bonding": 3, "is_polar": false, "nearest_neighbours_Å": {"Rh–P": 2.46, "Mg–Rh": 2.58}, "neighbours": {"Mg1": "8 Rh (4 at 2.58 and 4 at 2.75 Å) and 4 Mg at 3.01 Å", "Mg2": "8 Rh (4 at 2.61 and 4 at 2.68 Å) and 4 Mg (2 at 2.95 and 2 at 3.08 Å)", "Mg3": "8 Rh (2 at 2.70, 4 at 2.71 and 2 at 2.73 Å) and 6 Mg (2 at 2.95, 2 at 3.01 and 2 at 3.08 Å)", "Rh1": "2 P at 2.56 Å, 6 Mg (2 at 2.68, 2 at 2.70 and 2 at 2.75 Å) and 5 Rh (1 at 2.74 and 4 at 2.94 Å)", "Rh2": "1 P at 2.46 Å, 7 Mg at 2.58 to 2.73 Å and 3 Rh (1 at 2.88 and 2 at 2.94 Å)", "P": "8 Rh (4 at 2.46 and 4 at 2.56 Å) [PRh₈ cube]"}, "lowest_mixture_of_other_formulas": [{"formula": "MgRh", "space_group": "Pm-3m", "share_of_atoms": 0.583, "formation_energy_eV_per_atom": -0.467, "structure_is_from": "the Materials Project"}, {"formula": "Mg3Rh5P2", "space_group": "P4/mbm", "share_of_atoms": 0.417, "formation_energy_eV_per_atom": -0.736, "structure_is_from": "Alexandria"}], "energy_above_that_mixture_meV_per_atom": -33}, "notes_on_the_results": {"notes": ["The relaxed crystal is itself among the listed phases, one from Alexandria.", "No lower state came from starting with parallel spins."]}, "run_times": {"relaxation_and_ground_state": ["The learned potential PET-MAD, first guess at the structure, which DFT may not use (12 atoms): 17 s on 4 vCPUs (AMD EPYC).", "r²SCAN single point, 4 runs (12 atoms): from 11 s (192 k-points, light settings) to 18 s (192 k-points, spin-polarised, light settings) on 4 vCPUs (AMD EPYC), summing to 60 s.", "r²SCAN single point (12 atoms, 540 k-points): 9 s on 16 vCPUs (AMD EPYC).", "r²SCAN relaxation (12 atoms, 240 k-points, 5 steps): 9 s on 16 vCPUs (AMD EPYC).", "r²SCAN single point with band energies (12 atoms, 243 k-points, bands at 220 k-points): 12 s on 16 vCPUs (AMD EPYC).", "Together these used 13 vCPU-minutes."]}}